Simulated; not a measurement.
{"formula": "RbCaBi", "space_group": "P4/nmm", "property": "band gap", "method": {"name": "HSE06, without phonons or spin–orbit coupling, but for the values that name the coupling", "program": "dft", "known_error": "In our tests on 56 compounds of Tl, Pb or Bi, HSE06 without spin–orbit coupling missed the measured gap by 0.5 eV on average, and was usually too wide."}, "notes": ["HSE06's band edges were sought on its k-mesh, at points where the ground state's bands lie at or near their edges, and where its own levels pointed to a narrower gap. So a place that symmetry doesn't fix is usually taken from those bands, and is only rough.", "The change that spin–orbit coupling makes to the gap is from HSE06 made self-consistent with it.", "In our tests on 16 gaps under 4 eV, HSE06 with the coupling was 0.2 eV narrower than measured on average, and it can be 1 eV narrower in an ionic crystal.", "Coordinates of k are in the reciprocal axes of the conventional cell."], "values": {"band_gap_eV": 1.49, "gap_type": "indirect", "valence_top_at": "near k = (0.25, 0.25, 0.5)", "conduction_bottom_at": "Γ", "least_direct_gap_eV": 1.63, "least_direct_gap_at": "Γ", "band_gap_with_spin_orbit_eV": 1.13, "least_direct_gap_with_spin_orbit_eV": 1.18}, "structure": {"origin_choice": 2, "cell": {"a": 5.421, "c": 8.583}, "sites": [["Rb", "2c", 0.25, 0.25, 0.3636], ["Ca", "2a", 0.75, 0.25, 0], ["Bi", "2c", 0.25, 0.25, 0.7991]], "relaxed_in": "r²SCAN+rVV10", "starting_structure": "a calculated one, made by putting other elements into a structure from the Materials Project or the Crystallography Open Database and relaxing it with the learned potential PET-OMat"}, "ground_state": {"method": "r²SCAN+rVV10", "program": "dft", "energy_above_hull_meV_per_atom": 0, "band_gap_eV": 1.41, "band_gap_with_spin_orbit_eV": 1.11, "magnetic_order": "none"}, "run_times": {"this_property": ["HSE06 single point with band energies (6 atoms, 64 k-points, bands at 1 k-point): 16 s on 16 vCPUs (AMD EPYC).", "HSE06 single point with band energies (6 atoms, 18 k-points, bands at 1 k-point): 7 s on 16 vCPUs (AMD EPYC).", "HSE06+SOC single point with band energies (6 atoms, 18 k-points, bands at 1 k-point): 40 s on 16 vCPUs (AMD EPYC).", "Together these used 17 vCPU-minutes."]}}